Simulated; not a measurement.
{"formula": "LiEu4(CN2)3I3", "space_group": "P6_3/mmc", "property": "effective masses", "method": {"name": "r²SCAN without spin–orbit coupling or phonons, as the bare bands' conductivity masses, averaged over each edge's carriers at 300 K", "program": "The DFT code and BoltzTraP2 26.3.1", "known_error": "We have no test on magnets or on bands as narrow as its holes', whose masses depend strongly on the functional, and whose real carriers often hop as small polarons."}, "notes": ["A carrier's mass is the harmonic mean over directions.", "The distance to the next band is the least at one k-point, among the states within 0.1 eV of the edge.", "A density-of-states mass is that of one band with both spins which would hold as many carriers.", "Spin–orbit coupling splits a degenerate valence top, and can make the holes' density-of-states mass lighter.", "The moments are held in their order, which a real crystal may have lost at 300 K. Another order, even of nearly the same energy, can halve or double a heavy mass.", "Values are capped at 50 mₑ. A heavier mass is only rough, and the interpolation's noise can make it far too light.", "r²SCAN puts europium's filled 4f states too high, so the holes here may be theirs where a real crystal's aren't.", "The remaining notes are on the crystal's structure and ground state.", "r²SCAN can make the volume of a compound of divalent Eu 5% too small.", "r²SCAN puts europium's filled 4f states too high, so the real gap may be much wider than r²SCAN's.", "The ground state's band edges weren't searched for again with spin–orbit coupling, so its gap with that may be too wide. The ground state's two gaps alone don't show whether spin–orbit coupling has inverted the bands.", "With spin–orbit coupling a gap in r²SCAN is usually too narrow, unless the bands are inverted, so it needn't be nearer the real one than the gap without.", "r²SCAN can choose the wrong magnetic order, or give one to a crystal that really has none."], "caution": "Some of these results are doubtful; see the notes after them.", "values": {"electron_mass_mₑ": 1.8, "electron_masses_by_direction_mₑ": {"in the ab plane": 1.9, "along c": 1.7}, "electron_density_of_states_mass_mₑ": 1.2, "effective_density_of_conduction_states_at_300_K_per_cm3": 3.2e+19, "conduction_bottom_at": "Γ", "distance_to_the_next_conduction_band_of_its_spin_eV": 0.36, "distance_to_the_conduction_bottom_of_the_other_spin_eV": 0.61, "hole_mass_mₑ": 43, "hole_masses_by_direction_mₑ": {"in the ab plane": "over 50", "along c": 25}, "hole_density_of_states_mass_mₑ": 15, "effective_density_of_valence_states_at_300_K_per_cm3": 1.5e+21, "valence_top_at": "Γ", "distance_to_the_next_valence_band_of_its_spin_eV": 0.0, "distance_to_the_valence_top_of_the_other_spin_eV": 2.91}, "structure": {"cell": {"a": 10.698, "c": 6.769}, "sites": [["Li", "2a", 0, 0, 0], ["Eu", "2c", "1/3", "2/3", 0.25], ["Eu", "6h", 0.7868, 0.5736, 0.25], ["C", "6g", 0.5, 0, 0], ["N", "12k", 0.4342, 0.8684, 0.5241], ["I", "6h", 0.1309, 0.2618, 0.25]], "relaxed_in": "r²SCAN", "starting_structure": "a measured one from the Crystallography Open Database"}, "ground_state": {"method": "r²SCAN", "program": "dft", "energy_above_hull_meV_per_atom": 0, "magnetic_order": "ferromagnetic"}, "notes_on_the_results": {"notes": ["Spin–orbit coupling, which is left out, takes much of r²SCAN's gap, so the real masses may be far from these, and even several times lighter.", "Holes, whose edge lies at Γ: 66 mₑ in the ab plane and 24.9 along c, with a harmonic mean of 42.5. Their density-of-states mass, that of one band with both spins which would hold as many carriers as all their valleys do, is 15.0 mₑ. Two bands of one spin meet at the edge, to within 5 meV. The other spin's edge lies about 2.91 eV lower.", "The gap of these bands, 0.47 eV, is well under HSE06's, 2.23, so their edges may be other states than the real ones, or have other shapes."]}, "run_times": {"this_property": ["r²SCAN single point with band energies, 7 runs (34 atoms, 96 k-points, spin-polarised): from 46 s (bands at 16 k-points) to 2.6 min (bands at 160 k-points) on 16 vCPUs (AMD EPYC), summing to 13 min.", "BoltzTraP2, band interpolation and Boltzmann transport (34 atoms, 38 bands, 82 irreducible k-points): 7 s on 4 vCPUs (AMD EPYC).", "Together these used 3.6 vCPU-hours."]}}